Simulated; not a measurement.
{"formula": "LiMgPO4", "space_group": "Pnma", "property": "Seebeck coefficient against doping and temperature", "of": {"carriers": "holes"}, "method": {"name": "Boltzmann equation at a constant relaxation time, on HSE06's bands with spin–orbit coupling, as our own script fitted them to its levels and r²SCAN's", "program": "The DFT code and BoltzTraP2 26.3.1", "known_error": "In our only tests with gaps over 1 eV in r²SCAN, on three oxides and TiCoSb, whose gaps reach 2.2 eV, it fell short of all 14 measured coefficients, typically by a third. Our checks add no k-points between the lines that a note describes, so a value can occasionally be off by several times what they show, above all where many bands cross near an edge, as in a supercell."}, "notes": ["Each mass is that of one parabolic band with as many holes and the same conductivity or Seebeck coefficient.", "The values without an axis are for grains of all orientations side by side.", "While one sign of carrier conducts, the coefficient depends on how the relaxation time changes with energy, and not on its length. The second set of values has scattering in proportion to the density of states, which in doped crystals missed measurements by more, nearly always falling short, and sometimes had the wrong sign.", "Doping only moves the Fermi level in the static crystal's bands, which is crude at 10²¹ per cm³. Phonon drag and polarons are left out, and whether the crystal can be so doped or so heated isn't calculated.", "The remaining notes are on the crystal's structure and ground state.", "The gap in r²SCAN is typically 20 to 30% too narrow, by our tests."], "caution": "Some of these results are doubtful; see the notes after them.", "values": {"net_doping_per_cm3": [1e+18, 1e+19, 1e+20, 1e+21], "seebeck_coefficient_microvolt_per_K": {"300 K": [640, 442, 250, 104], "600 K": [751, 553, 357, 178], "900 K": [808, 610, 412, 222]}, "seebeck_coefficient_with_scattering_by_density_of_states_microvolt_per_K": {"300 K": [575, 377, 186, 33], "600 K": [674, 476, 280, 106], "900 K": [739, 541, 344, 159]}, "seebeck_coefficient_by_axis_microvolt_per_K": {"a": {"300 K": [629, 431, 239, 84], "600 K": [725, 527, 331, 148], "900 K": [780, 582, 384, 194]}, "b": {"300 K": [650, 452, 261, 119], "600 K": [768, 570, 374, 193], "900 K": [815, 617, 419, 225]}, "c": {"300 K": [622, 425, 231, 66], "600 K": [717, 519, 322, 145], "900 K": [818, 620, 424, 250]}}, "conductivity_over_relaxation_time_1e18_per_ohm_m_s": {"300 K": [0.0092, 0.092, 0.89, 7.3], "600 K": [0.0069, 0.069, 0.67, 5.9], "900 K": [0.0054, 0.054, 0.54, 4.9]}, "conductivity_over_relaxation_time_by_axis_1e18_per_ohm_m_s": {"a": {"300 K": [0.0077, 0.077, 0.74, 5.4], "600 K": [0.005, 0.05, 0.48, 3.9], "900 K": [0.0034, 0.034, 0.34, 2.9]}, "b": {"300 K": [0.016, 0.15, 1.5, 14], "600 K": [0.013, 0.13, 1.3, 12], "900 K": [0.011, 0.11, 1.1, 10]}, "c": {"300 K": [0.0043, 0.043, 0.41, 2.7], "600 K": [0.0026, 0.025, 0.25, 1.9], "900 K": [0.0019, 0.019, 0.18, 1.6]}}, "fermi_level_below_the_valence_band_top_eV": {"300 K": [-0.13, -0.07, 0.0, 0.09], "600 K": [-0.32, -0.2, -0.08, 0.06], "900 K": [-0.55, -0.37, -0.19, 0.0]}, "conductivity_mass_in_electron_masses": {"300 K": [3.1, 3.1, 3.2, 3.9], "600 K": [4.1, 4.1, 4.2, 4.7], "900 K": [5.2, 5.2, 5.3, 5.7]}, "seebeck_mass_in_electron_masses": {"300 K": [3.1, 3.1, 3.2, 3.8], "600 K": [3.7, 3.7, 3.7, 4.0], "900 K": [3.8, 3.8, 3.8, 3.8]}, "highest_power_factor_over_relaxation_time_1e10_W_per_m_K2_s": {"300 K": 7.8, "600 K": 19, "900 K": 24}, "doping_at_that_power_factor_per_cm3": {"300 K": 9e+20, "600 K": 1e+21, "900 K": 1e+21}, "seebeck_coefficient_at_that_power_factor_microvolt_per_K": {"300 K": 110, "600 K": 178, "900 K": 222}, "gap_of_these_bands_eV": 7.6}, "structure": {"cell": {"a": 10.118, "b": 5.891, "c": 4.679}, "sites": [["Li", "4a", 0, 0, 0], ["Mg", "4c", 0.2226, 0.25, 0.4821], ["P", "4c", 0.4057, 0.25, 0.9165], ["O", "4c", 0.0478, 0.25, 0.7012], ["O", "4c", 0.3996, 0.25, 0.242], ["O", "8d", 0.1658, 0.5432, 0.2791]], "relaxed_in": "r²SCAN", "starting_structure": "a measured one from the Crystallography Open Database"}, "ground_state": {"method": "r²SCAN", "program": "dft", "energy_above_hull_meV_per_atom": 0, "magnetic_order": "none"}, "notes_on_the_results": {"notes": ["The bands are r²SCAN's, corrected by a fit to HSE06's own levels at 38 k-points. Near the edges the fit misses a point that is left out of it by about 1 meV, on average.", "The bands have a gap of 7.60 eV, against a gap of 6.48 eV in r²SCAN with spin–orbit coupling.", "Within 0.3 eV of their top, the valence bands have maxima at Γ (one valley) and at the zone-boundary point k = (0, 0.5, 0.5) (one valley, 0.29 eV lower). Here k is in the reciprocal axes of the conventional cell. Valleys with a barrier of under 15 meV between them count as one. Where two bands cross, the interpolation can make the crossing look like a valley.", "The sums count the calculated bands' states within 1.2 eV of the band edges, with BoltzTraP2's limit on the Fermi function's argument (fd._FD_XMAX) set to 60. For the second set, our script finds the mean squared velocity at each energy in bins of 0.005 meV, on up to eight randomly shifted k-meshes.", "BoltzTraP2 interpolated the bands from 261 k-points that symmetry leaves distinct, and misses further points near the edges by about 1 meV. The crystal's lattice planes lie up to 10.1 Å apart, so each k-point near a band edge was put on a line of 12 across the zone, at right angles to those planes. As a check, the sums were repeated with lines of half as many, and with a Fourier series that is smoother from one line to the next, each time with other random shifts. That changes the given tables of Seebeck coefficients and conductivities by 4% or less, with a coefficient's size taken as at least 86 μV/K and at most 500.", "The highest power factor is sought among the dopings of 10¹⁷ to 10²¹ per cm³ that give the coefficient the carriers' own sign, and leave the Fermi level within 0.5 eV of the gap. At 600 and 900 K it is still rising at one of those limits."]}, "run_times": {"this_property": ["r²SCAN+SOC single point with band energies, 4 runs (28 atoms, 36 k-points): from 11 s (bands at 8 k-points) to 40 s (bands at 61 k-points) on 16 vCPUs (AMD EPYC), summing to 99 s.", "Gaussian-process model of a hybrid's correction to the bands, 3 runs: 1 to 2 s each on 4 vCPUs (AMD EPYC), summing to 5 s.", "HSE06+SOC single point with band energies, 3 runs (28 atoms, 18 k-points, light settings): from 64 s (bands at 9 k-points) to 84 s (bands at 12 k-points) on 32 vCPUs (AMD EPYC), summing to 3.5 min.", "r²SCAN+SOC single point with band energies, 2 runs (28 atoms, 36 k-points): 93 s (bands at 84 k-points) and 2.2 min (bands at 85 k-points) on 16 vCPUs (Intel Xeon).", "BoltzTraP2, band interpolation and Boltzmann transport, 3 runs (28 atoms, 14 bands): from 23 s (261 irreducible k-points) to 30 s (175 irreducible k-points) on 4 vCPUs (AMD EPYC), summing to 77 s.", "BoltzTraP2, band interpolation and search for valleys (28 atoms, 14 bands, 98 irreducible k-points): 3 s on 4 vCPUs (AMD EPYC).", "Together these used 3.4 vCPU-hours."]}}